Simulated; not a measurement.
{"formula": "CuAl", "space_group": "P2_1/m", "property": "electric field gradients and quadrupole couplings", "method": {"name": "r²SCAN", "program": "dft", "known_error": "In our tests on 74 crystals, 83 quadrupole couplings of various elements lay typically 10% from the measured ones, and within 25% four times in five, though small ones can be far off."}, "notes": ["The gradients are for atoms at rest. Vzz is the tensor's principal value of largest size. A coupling is the size of eQVzz/h, for the isotope's tabulated quadrupole moment Q (Stone, IAEA, INDC(NDS)-0833, 2021). A site's number counts its element's sites in the structure's order."], "caution": "Some of these results are doubtful; see the notes after them.", "structure": {"cell": {"a": 6.059, "b": 2.87, "c": 6.268, "beta": 96.06}, "sites": [["Cu", "2e", 0.1726, 0.25, 0.0291], ["Cu", "2e", 0.3191, 0.25, 0.4486], ["Al", "2e", 0.5101, 0.25, 0.8168], ["Al", "2e", 0.9071, 0.25, 0.3148]], "relaxed_in": "r²SCAN", "starting_structure": "a calculated one from the Alexandria database"}, "values": {"sites": {"Cu1": {"Vzz_1e21_V_per_m2": -1.9, "asymmetry": 0.13, "Vzz_axis": "at 36° to its shortest bond (to Al)", "isotope": "63Cu", "quadrupole_coupling_size_MHz": 10.1, "highest_NQR_line_MHz": 5.07}, "Cu2": {"Vzz_1e21_V_per_m2": -1.79, "asymmetry": 0.12, "Vzz_axis": "towards a neighbouring Al", "isotope": "63Cu", "quadrupole_coupling_size_MHz": 9.53, "highest_NQR_line_MHz": 4.78}, "Al1": {"Vzz_1e21_V_per_m2": -1.04, "asymmetry": 0.54, "isotope": "27Al", "quadrupole_coupling_size_MHz": 3.7, "highest_NQR_line_MHz": 1.06}, "Al2": {"Vzz_1e21_V_per_m2": -1.75, "asymmetry": 0.62, "isotope": "27Al", "quadrupole_coupling_size_MHz": 6.19, "highest_NQR_line_MHz": 1.74}}}, "ground_state": {"method": "r²SCAN", "program": "dft", "energy_above_hull_meV_per_atom": 73, "magnetic_order": "none"}, "notes_on_the_results": {"notes": ["By Löwdin's projections, Cu1's d orbitals hold 9.72 electrons, and dxy + dx²−y² − (dxz + dyz)/2 − dz² is +0.02, with z along the axis of Vzz; Cu2's d orbitals hold 9.71 electrons, and dxy + dx²−y² − (dxz + dyz)/2 − dz² is 0.00, with z along the axis of Vzz. These counts move charge from anions to cations, so they compare only between sites with like neighbours, and to about 0.03 electron. A positive imbalance makes Vzz more positive, but uneven p orbitals, which aren't counted, often outweigh it.", "At Al1 and Al2, a coarser mesh of k-points may change the gradient by up to a quarter, or by 0.04 × 10²¹ V/m² where it is small.", "The remaining notes are on the crystal's structure and ground state.", "The crystal lies 73 meV per atom above another structure of this formula, a measured one (COD 9017528) in space group C2/m."]}, "run_times": {"this_property": ["r²SCAN single point with electric field gradients, 2 runs (8 atoms): 17 s (3,600 k-points) and 17 s (1,650 k-points) on 16 vCPUs (AMD EPYC).", "r²SCAN single point (8 atoms, 792 k-points): 11 s on 16 vCPUs (AMD EPYC).", "Together these used 12 vCPU-minutes."]}}